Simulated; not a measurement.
{"formula": "UNiGa5", "space_group": "P4/mmm", "property": "Bader charges", "method": {"name": "r²SCAN, with Bader's analysis of the density", "program": "our DFT code", "known_error": "In our tests on over 100 crystals, our DFT code's and VASP's mean charges of an element differed by 0.01 e in the median, and by about 0.3 e at most, in perchlorates, where our DFT code's match a calculation with all the electrons."}, "notes": ["Sites are numbered by element in the order of the structure's list, and are given only where an element's atoms differ by 0.05 e or more.", "A Bader charge is not an oxidation state: in a salt it's usually smaller, and in an alloy it also counts how the atoms share the space.", "Our own script averages the atoms' charges, and gives any maximum of the density on a bond between two like atoms of a non-metal or metalloid to those atoms.", "Electrons between the atoms, as in an electride, count as an atom's unless the density has a maximum there.", "The values leave out spin–orbit coupling.", "The remaining notes are on the crystal's structure and ground state.", "A partly filled 5f shell has several states in r²SCAN, and a calculation can end in one that is up to 0.1 eV per atom above the lowest, with another gap and another ranking of the magnetic orders. In our tests, r²SCAN's volumes for metals with moments on uranium ran from 4% too small to 7% too large.", "DFT can miss strong correlation in the 5f bands of uranium, so the real states at the Fermi level may be quite different.", "r²SCAN can give a metal moments that are too large, or that the real one lacks, and can choose the wrong order."], "caution": "The crystal's structure or ground state is in some doubt; see the notes after the results.", "structure": {"cell": {"a": 4.218, "c": 6.796}, "sites": [["U", "1a", 0, 0, 0], ["Ni", "1b", 0, 0, 0.5], ["Ga", "1c", 0.5, 0.5, 0], ["Ga", "4i", 0, 0.5, 0.3085]], "relaxed_in": "r²SCAN", "starting_structure": "a measured one from the Crystallography Open Database"}, "values": {"mean_charges_e": {"U": 1.19, "Ni": -0.57, "Ga": -0.12}, "charges_of_unlike_sites_e": {"Ga1": -0.36, "Ga2": -0.06}, "mean_basin_volumes_Å3": {"U": 20.4, "Ni": 14.1, "Ga": 17.3}}, "ground_state": {"method": "r²SCAN", "program": "our DFT code", "energy_above_hull_meV_per_atom": 0, "magnetic_order": "antiferromagnetic"}, "notes_on_the_results": {"notes": ["The remaining notes are on the crystal's structure and ground state.", "The ground state's moments on uranium are the spins alone, without the orbital moments that spin–orbit coupling brings. The real moments on uranium, and their order, may be quite different, and in many such metals they vanish."]}, "run_times": {"this_property": ["Our DFT code, r²SCAN single point with Bader charges (14 atoms, 392 k-points, spin-polarised): 39 s on 16 vCPUs (AMD EPYC)."]}}